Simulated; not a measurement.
{"formula": "NbSbO4", "space_group": "Pna2_1", "property": "Seebeck coefficient against doping and temperature", "of": {"carriers": "electrons"}, "method": {"name": "Boltzmann equation at a constant relaxation time, on r²SCAN's bands with spin–orbit coupling", "program": "The DFT code and BoltzTraP2 26.3.1", "known_error": "In our only tests with gaps over 1 eV in r²SCAN, on three oxides and TiCoSb, whose gaps reach 2.2 eV, it fell short of all 14 measured coefficients, typically by a third. Our checks add no k-points between the lines that a note describes, so a value can occasionally be off by several times what they show, above all where many bands cross near an edge, as in a supercell."}, "notes": ["Each mass is that of one parabolic band with as many electrons and the same conductivity or Seebeck coefficient.", "The values without an axis are for grains of all orientations side by side.", "While one sign of carrier conducts, the coefficient depends on how the relaxation time changes with energy, and not on its length. The second set of values has scattering in proportion to the density of states, which in doped crystals missed measurements by more, nearly always falling short, and sometimes had the wrong sign.", "Doping only moves the Fermi level in the static crystal's bands, which is crude at 10²¹ per cm³. Phonon drag and polarons are left out, and whether the crystal can be so doped or so heated isn't calculated.", "The remaining notes are on the crystal's structure and ground state.", "The gap in r²SCAN is typically 20 to 30% too narrow, by our tests."], "caution": "Some of these results are doubtful; see the notes after them.", "values": {"net_doping_per_cm3": [1e+18, 1e+19, 1e+20, 1e+21], "seebeck_coefficient_microvolt_per_K": {"300 K": [-733, -535, -338, -152], "600 K": [-801, -602, -404, -208], "900 K": [-834, -635, -437, -239]}, "seebeck_coefficient_with_scattering_by_density_of_states_microvolt_per_K": {"300 K": [-674, -476, -282, -116], "600 K": [-780, -581, -384, -198], "900 K": [-830, -632, -434, -241]}, "seebeck_coefficient_by_axis_microvolt_per_K": {"a": {"300 K": [-730, -532, -336, -153], "600 K": [-816, -617, -419, -226], "900 K": [-860, -662, -464, -268]}, "b": {"300 K": [-731, -533, -336, -146], "600 K": [-791, -593, -395, -197], "900 K": [-821, -622, -424, -225]}, "c": {"300 K": [-740, -542, -346, -164], "600 K": [-806, -608, -409, -211], "900 K": [-832, -634, -435, -236]}}, "conductivity_over_relaxation_time_1e18_per_ohm_m_s": {"300 K": [0.0063, 0.062, 0.62, 5.5], "600 K": [0.0046, 0.046, 0.46, 4.3], "900 K": [0.0038, 0.038, 0.38, 3.6]}, "conductivity_over_relaxation_time_by_axis_1e18_per_ohm_m_s": {"a": {"300 K": [0.0041, 0.041, 0.4, 3.5], "600 K": [0.0031, 0.031, 0.31, 2.9], "900 K": [0.0028, 0.028, 0.28, 2.8]}, "b": {"300 K": [0.0097, 0.097, 0.96, 8.5], "600 K": [0.0069, 0.068, 0.68, 6.2], "900 K": [0.0054, 0.054, 0.53, 5.0]}, "c": {"300 K": [0.005, 0.05, 0.49, 4.5], "600 K": [0.0039, 0.039, 0.39, 3.7], "900 K": [0.0033, 0.032, 0.32, 3.1]}}, "fermi_level_above_the_conduction_band_bottom_eV": {"300 K": [-0.16, -0.1, -0.04, 0.04], "600 K": [-0.38, -0.26, -0.14, -0.01], "900 K": [-0.61, -0.43, -0.25, -0.06]}, "conductivity_mass_in_electron_masses": {"300 K": [4.5, 4.5, 4.6, 5.1], "600 K": [6.1, 6.1, 6.1, 6.6], "900 K": [7.4, 7.4, 7.4, 7.8]}, "seebeck_mass_in_electron_masses": {"300 K": [6.4, 6.4, 6.4, 6.2], "600 K": [5.4, 5.4, 5.4, 5.1], "900 K": [4.6, 4.6, 4.6, 4.5]}, "highest_power_factor_over_relaxation_time_1e10_W_per_m_K2_s": {"300 K": 13, "600 K": 19, "900 K": 21}, "doping_at_that_power_factor_per_cm3": {"300 K": 8e+20, "600 K": 1e+21, "900 K": 1e+21}, "seebeck_coefficient_at_that_power_factor_microvolt_per_K": {"300 K": -170, "600 K": -208, "900 K": -239}, "gap_of_these_bands_eV": 2.96}, "structure": {"cell": {"a": 5.567, "b": 4.93, "c": 11.915}, "sites": [["Nb", "4a", 0.1066, 0.014, 0], ["Sb", "4a", 0.0405, 0.4521, 0.253], ["O", "4a", 0.0768, 0.7025, 0.4361], ["O", "4a", 0.138, 0.2188, 0.5373], ["O", "4a", 0.1474, 0.8343, 0.8359], ["O", "4a", 0.1729, 0.1667, 0.1462]], "relaxed_in": "r²SCAN", "starting_structure": "a measured one from the Crystallography Open Database"}, "ground_state": {"method": "r²SCAN", "program": "dft", "energy_above_hull_meV_per_atom": 0, "magnetic_order": "none"}, "notes_on_the_results": {"notes": ["The bands have a gap of 2.96 eV, against a gap of 2.99 eV without spin–orbit coupling.", "Within 0.3 eV of their bottom, the conduction bands have minima at the zone-boundary point k = (0, 0.5, 0.5) (one valley), at the zone-boundary point k = (0, 0.5, 0.5) (one valley, 0.02 eV higher), at a point near k = (0.43, 0.29, 0) (2 valleys, in one spin–orbit branch, 0.03 eV higher), at a point near k = (0.5, 0.32, 0) (2 valleys, in one spin–orbit branch, 0.04 eV higher) and further off at other points. Here k is in the reciprocal axes of the conventional cell. Valleys with a barrier of under 15 meV between them count as one. Where the coupling parts the spins, a valley that is named for a point may lie beside it. Where two bands cross, the interpolation can make the crossing look like a valley.", "The sums count the calculated bands' states within 1.2 eV of the band edges, with BoltzTraP2's limit on the Fermi function's argument (fd._FD_XMAX) set to 60. For the second set, our script finds the mean squared velocity at each energy in bins of 0.005 meV, on up to eight randomly shifted k-meshes.", "BoltzTraP2 interpolated the bands from 630 k-points that symmetry leaves distinct, and misses further points near the edges by about 1 meV. The crystal's lattice planes lie up to 11.9 Å apart, so each k-point near a band edge was put on a line of 16 across the zone, at right angles to those planes. As a check, the sums were repeated with lines of half as many, and with a Fourier series that is smoother from one line to the next, each time with other random shifts. That changes the given tables of Seebeck coefficients and conductivities by 4% or less, with a coefficient's size taken as at least 86 μV/K and at most 500.", "The highest power factor is sought among the dopings of 10¹⁷ to 10²¹ per cm³ that give the coefficient the carriers' own sign, and leave the Fermi level within 0.5 eV of the gap. At 600 and 900 K it is still rising at one of those limits."]}, "run_times": {"this_property": ["r²SCAN+SOC single point with band energies, 2 runs (24 atoms, 24 k-points): 41 s (bands at 33 k-points) and 2.0 min (bands at 155 k-points) on 16 vCPUs (AMD EPYC).", "r²SCAN+SOC single point with band energies, 3 runs (24 atoms, 24 k-points): from 2.9 min (bands at 162 k-points) to 4.8 min (bands at 163 k-points) on 16 vCPUs (Intel Xeon), summing to 12 min.", "BoltzTraP2, band interpolation and Boltzmann transport, 3 runs (24 atoms, 34 bands): from 18 s (350 irreducible k-points) to 31 s (630 irreducible k-points) on 4 vCPUs (AMD EPYC), summing to 76 s.", "BoltzTraP2, band interpolation and search for valleys (24 atoms, 34 bands, 148 irreducible k-points): 3 s on 4 vCPUs (AMD EPYC).", "Together these used 4.1 vCPU-hours."]}}